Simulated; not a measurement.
{"formula": "EuS", "space_group": "Fm-3m", "property": "the elastic constants, and the bulk, shear and Young's moduli", "method": {"name": "small strains, starting from the crystal as relaxed in LAK", "program": "VASP 6.6.1", "run_in": "LAK", "as_run": ["VASP strained the relaxed crystal, in LAK."], "in_general": "The cell is strained slightly along each independent direction, its atoms are relaxed, and the elastic constants are read from the stresses, in the ground state's own method and magnetic order. The moduli are Hill's means for a dense polycrystal at 0 K. They say how a perfect crystal gives at first, and nothing of when it yields or breaks. Our DFT code, VASP or ABINIT gives the forces and stresses, and our own scripts fit the constants to them. Outside our DFT code they also relax the atoms, and they correct VASP's stress for its cutoff.", "caveats": ["The ground state's runs didn't search the filling of the open d or f shell, so a state of lower energy, perhaps with a gap, may have been missed."]}, "notes": ["VASP strained the relaxed crystal, in LAK."], "caution": "Some of these results are doubtful; see the notes after them.", "structure": {"cell": {"a": 5.956}, "sites": [["Eu", "4a", 0, 0, 0], ["S", "4b", 0.5, 0.5, 0.5]], "relaxed_in": "LAK", "starting_structure": "a measured one from the Crystallography Open Database"}, "values": {"bulk_modulus_in_GPa": 55, "shear_modulus_in_GPa": 40, "Young's_modulus_in_GPa": 96}, "notes_on_the_results": {"notes": ["Elastic constants in GPa (atoms relaxed under strains of about 2%): C₁₁ = 135, C₁₂ = 15.5, C₄₄ = 29.8.", "A polycrystal, by Hill's mean: bulk modulus 55.4 GPa, shear modulus 39.5 GPa, Young's modulus 95.7 GPa, Poisson's ratio 0.21.", "The constants are rough, as the moments change abruptly under strain."], "on_the_method": {"caveats": ["The constants are rough, as the moments change abruptly under strain."]}}, "run_times": {"this_calculation": ["The learned potential PET-OMat, finite-difference Hessian to precondition DFT's relaxation, 3 runs (2 atoms): 1 s each on 4 vCPUs (AMD EPYC), summing to 3 s.", "VASP, LAK relaxation in a fixed cell for the elastic constants, 2 runs (2 atoms, 19×19×19 k-mesh, spin-polarised, 1 step): 22 to 24 min each on 32 vCPUs (AMD EPYC).", "VASP, LAK relaxation in a fixed cell for the elastic constants (2 atoms, 19×19×19 k-mesh, spin-polarised, 1 step): 8.4 min on 16 vCPUs (AMD EPYC).", "Together these used 27 vCPU-hours."]}}